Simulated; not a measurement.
{"formula": "Hf2MnCo", "space_group": "P4/mmm", "property": "relaxed structure and formation energy", "method": {"name": "r²SCAN", "program": "our DFT code", "known_error": "On magnetic metals in our tests, it missed measured formation enthalpies by 0.08 eV per atom and volumes by 2% on average. Its competing phases and elements may have used any of our builds. Put on one zero, their energies agreed within 0.13 meV per atom in nine of ten, but about one magnetic run in fifty ended in another state."}, "notes": ["A learned potential took the relaxation's first steps, and DFT finished it. No distortion of lower symmetry was looked for, except any that an order of spins or orbitals brings, so the crystal may be unstable against one.", "The values with spin–orbit coupling rest on a further run, with no atom moved and the spins started along c. All the others leave it out. In our tests on six compounds, our DFT code and VASP differed by 0.01 eV per atom on average in the coupling's effect on the formation energy.", "The hull is built from a list of measured and predicted phases of these elements, in the same method. Most of those were relaxed by a learned potential and then loosely by DFT, which in a few left the potential's cell as it was.", "In our tests the cohesive energies of 22 transition metals missed by 0.4 eV per atom on average, and a compound carries its elements' errors in proportion.", "The states at the Fermi level are averaged over about 0.1 eV.", "The formation energy is relative to hcp Hf, antiferromagnetic δ-Mn (lower in r²SCAN than its usual form) and ferromagnetic fcc Co (lower in r²SCAN than its usual form).", "r²SCAN puts the magnetic metals Cr, Fe and Co too low in energy beside many of their compounds, so one that has been made can seem unstable, most of all where that element is among its competing phases. In our tests, the formation energies of CoSb, Co₂P, Zr₂Co, HfCo₂, FeGe, FeSi and Cr₃Si lay about 0.1 to 0.2 eV per atom above measured ones, but those of Pt's alloys with Cr or Fe (CrPt₃, FePt, FePt₃ and Fe₃Pt) lay about as far below.", "r²SCAN can give a metal moments that are too large, or that the real one lacks, and can choose the wrong order."], "values": {"formation_energy_eV_per_atom": -0.181, "energy_above_hull_meV_per_atom": 97, "cohesive_energy_eV_per_atom": 5.35, "band_gap_eV": 0.0, "states_at_fermi_level_per_eV_per_atom": 0.57, "unenhanced_sommerfeld_coefficient_mJ_per_K2_per_mol_of_atoms": 1.35, "density_g_per_cm3": 12.56, "volume_Å3_per_atom": 15.56, "magnetic_order": "antiferromagnetic", "kind_of_order_is_decided_in_this_method": true, "net_moment_μB_per_formula_unit": 0.0, "formation_energy_with_spin_orbit_eV_per_atom": -0.193, "band_gap_with_spin_orbit_eV": 0.0, "states_at_fermi_level_with_spin_orbit_per_eV_per_atom": 0.58, "dimensions_of_bonding": 3, "is_polar": false, "nearest_neighbours_Å": {"Hf–Co": 2.72, "Hf–Mn": 2.72}, "neighbours": {"Hf": "4 Mn at 2.72 Å, 4 Co at 2.72 Å and 6 Hf (4 at 3.14 and 2 at 3.16 Å)", "Mn": "8 Hf at 2.72 Å, 4 Co at 3.14 Å and 2 Mn at 3.16 Å", "Co": "8 Hf at 2.72 Å, 4 Mn at 3.14 Å and 2 Co at 3.16 Å"}, "lowest_mixture_of_other_formulas": [{"formula": "HfCo", "space_group": "Pm-3m", "share_of_atoms": 0.5, "formation_energy_eV_per_atom": -0.412, "structure_is_from": "the Materials Project"}, {"formula": "HfMn2", "space_group": "P6_3/mmc", "share_of_atoms": 0.375, "formation_energy_eV_per_atom": -0.192, "structure_is_from": "the Materials Project"}, {"formula": "Hf", "share_of_atoms": 0.125}], "energy_above_that_mixture_meV_per_atom": 97}, "structure": {"cell": {"a": 4.436, "c": 3.163}, "sites": [["Hf", "2e", 0, 0.5, 0.5], ["Mn", "1a", 0, 0, 0], ["Co", "1c", 0.5, 0.5, 0]], "relaxed_in": "r²SCAN", "before_relaxation": {"source": "a calculated one from the Alexandria database", "space_group": "P4/mmm", "cell": {"a": 4.431, "c": 3.179}, "sites": [["Hf", "2e", 0, 0.5, 0.5], ["Mn", "1a", 0, 0, 0], ["Co", "1c", 0.5, 0.5, 0]]}}, "notes_on_the_results": {"notes": ["Another structure of this formula, one from Alexandria in space group P4/mmm too but with its atoms arranged differently, lies 31 meV per atom below the crystal. That structure has a formation energy of −0.212 eV per atom and 15.6 Å³ per atom, and is listed with 4 atoms in its primitive cell. On its own mesh of k-points, that structure's gap is zero in r²SCAN."]}, "run_times": {"relaxation_and_ground_state": ["The learned potential PET-OMat, first guess at the structure, which DFT may not use (4 atoms): 8 s on 4 vCPUs (Intel Xeon).", "Our DFT code, r²SCAN single point, 21 runs: from 5 s (4 atoms, 504 k-points, light settings) to 58 s (16 atoms, 128 k-points, spin-polarised, light settings) on 4 vCPUs (Intel Xeon), summing to 10 min.", "Our DFT code, r²SCAN single point, 3 runs (16 atoms, spin-polarised): from 12 s to 27 s (both of those: 160 k-points, light settings) on 16 vCPUs, summing to 64 s.", "Our DFT code, r²SCAN relaxation, 2 runs (4 atoms, spin-polarised): 27 s (504 k-points, 7 steps) and 35 s (588 k-points, 5 steps) on 4 vCPUs (Intel Xeon).", "Our DFT code, r²SCAN relaxation, 3 runs (4 atoms, spin-polarised): from 16 s (3,328 k-points, 4 steps) to 34 s (3,456 k-points, 5 steps) on 16 vCPUs, summing to 67 s.", "Our DFT code, r²SCAN single point (4 atoms, 432 k-points, spin-polarised, light settings): 17 s on 4 vCPUs (Intel Xeon).", "Our DFT code, r²SCAN single point with band energies (8 atoms, 704 k-points, bands at 188 k-points, spin-polarised): 28 s on 16 vCPUs (Intel Xeon).", "Our DFT code, r²SCAN single point with density of states (8 atoms, 225 k-points, 1,800-point k-mesh for the density of states, spin-polarised): 19 s on 16 vCPUs (Intel Xeon).", "Our DFT code, r²SCAN+SOC single point with density of states (8 atoms, 225 k-points, 1,800-point k-mesh for the density of states): 53 s on 16 vCPUs (Intel Xeon).", "Together these used 1.8 vCPU-hours."]}}